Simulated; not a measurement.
{"formula": "Sr(ClO3)2", "space_group": "Fdd2", "property": "Bader charges", "method": {"name": "r²SCAN, with Bader's analysis of the density", "program": "our DFT code", "known_error": "In our tests on over 100 crystals, our DFT code's and VASP's mean charges of an element differed by 0.01 e in the median, and by about 0.3 e at most, in perchlorates, where our DFT code's match a calculation with all the electrons."}, "notes": ["Sites are numbered by element in the order of the structure's list, and are given only where an element's atoms differ by 0.05 e or more.", "A Bader charge is not an oxidation state: in a salt it's usually smaller, and in an alloy it also counts how the atoms share the space.", "Our own script averages the atoms' charges, and gives any maximum of the density on a bond between two like atoms of a non-metal or metalloid to those atoms.", "The remaining notes are on the crystal's structure and ground state.", "The gap in r²SCAN is typically 20 to 30% too narrow, by our tests."], "structure": {"cell": {"a": 11.528, "b": 12.619, "c": 7.466}, "sites": [["Sr", "8a", 0, 0, 0], ["Cl", "16b", 0.0533, 0.2309, 0.6862], ["O", "16b", 0.0116, 0.368, 0.231], ["O", "16b", 0.0407, 0.1927, 0.1297], ["O", "16b", 0.1224, 0.2088, 0.5243]], "relaxed_in": "r²SCAN", "starting_structure": "a calculated one from the Materials Project"}, "values": {"mean_charges_e": {"Sr": 1.74, "Cl": 2.24, "O": -1.04}, "charges_of_unlike_sites_e": {"O1": -1.03, "O2": -1.02, "O3": -1.07}, "mean_basin_volumes_Å3": {"Sr": 16.8, "Cl": 12.2, "O": 15.7}}, "ground_state": {"method": "r²SCAN", "program": "our DFT code", "energy_above_hull_meV_per_atom": 115, "magnetic_order": "none"}, "run_times": {"this_property": ["Our DFT code, r²SCAN single point with Bader charges (18 atoms, 189 k-points): 44 s on 4 vCPUs (AMD EPYC)."]}}